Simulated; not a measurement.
{"material": "amorphous SiO₂/largely crystalline HfO₂ with an oxide layer of 50% Ga and 50% Ti", "family": "dipole layers between amorphous silica and largely crystalline hafnia", "design": {"dopant": "Ga", "codopant": "Ti", "share": 50}, "added_cations_1e14_per_cm2": {"Ga": 3.63, "Ti": 3.63}, "method": "Learned potentials made this structure. NEP89 quenched the two films, and PET-MAD relaxed them, and then, with every mass set to 25 u, melted the middle of the stack at 5000 K, held it at 3200 K for 4.5 ps, cooled it to 1400 K in 9 ps and then to 100 K, and relaxed it. r²SCAN at 500 eV (PAW, Γ point, dipole correction) then relaxed it for up to 12 steps, towards 0.12 eV/Å. Atoms tagged 0 stayed where the potentials put them, and those tagged 2 moved as one body. The undoped stacks' and crystalline oxides' values were calculated beforehand in the DFT code, with the same PAW files. A threshold shift is the vacuum step of a blank, which is the same stack with a layer of HfO₂, less this stack's.", "check_against_measurements": "This method missed its check: for six elements, differences between mean shifts were 0.32 V off, where 0.25 was allowed and predicting no change gives 0.44. That supports a large change's direction, and not its size. The other quantities are unchecked. No measured shift was compared for Ga. Measured with Ti alone, in other stacks: about +0.25 V for 1 nm of its oxide (Maeng et al., Applied Physics Letters 96, 082905, 2010).", "limits": "There is no silicon channel, gate metal or fixed charge, and the layer was put at the interface by hand. The potentials have no explicit long-range electrostatics. PET-MAD's energies favour large dipoles more than r²SCAN's do, so it probably exaggerates differences between layers. The slab's free faces can set its gap. The melt's height is fixed by an assumed volume for each oxide, which the added thickness mostly repeats.", "note": "This is one small glass. Its step scatters from glass to glass by 0.6 to 1.2 V, depending on the layer, so only the mean of many is a prediction. A state's shares are as the DFT code divides it among the atoms, and another division would give other shares.", "zero_of_the_shifts": "The blank only adds HfO₂ to HfO₂, which should shift nothing, yet its vacuum step lies 0.26 ± 0.05 V from that of the stack with no layer, for an unknown cause. So the zero of these shifts is unsure by about that much, and those from the blank were mostly more negative than the measured ones.", "threshold_shift_of_all_cells_V": {"mean": 0.102, "standard_error": 0.063, "cells": 127, "mean_from_the_stack_with_no_layer": 0.364}, "r2SCAN": {"vacuum_step_hafnia_less_silica_eV": -1.528, "slab_gap_eV": 3.15, "highest_filled_state_shares": {"O": 0.95, "Si": 0.0, "Hf": 0.05, "Ti": 0.0, "Ga": 0.0}, "lowest_empty_state_shares": {"O": 0.2, "Si": 0.01, "Hf": 0.01, "Ti": 0.77, "Ga": 0.01}, "threshold_shift_V": 0.232, "largest_force_left_eV_per_angstrom": 0.108, "dopants": {"Ga": {"effective_coordination_number": 3.74, "oxygen_bond_angstrom": 1.831, "share_of_its_oxygens_on_Si": 0.42, "share_of_its_oxygens_on_Hf": 0.25}, "Ti": {"effective_coordination_number": 4.08, "oxygen_bond_angstrom": 1.83, "share_of_its_oxygens_on_Si": 0.59, "share_of_its_oxygens_on_Hf": 0.29}}, "Si_O_Si_bridges": 39, "oxygens_on_one_Si": 18, "O_O_bonds": 0}, "structure_from_the_learned_potentials": {"cell_angstrom": [10.5, 10.5, 29.0], "elements": "O O Si O O O O Si O O O Si O O O Si O Si Si O O O O O O O Si O Si Si O O O Si O O Si O Si O Si O O O O Si O O Si O Si O O O O Si O O Si O O Si Si O O Si Si O Si Si O O O O Hf O O O O O O O O O Hf Hf O Hf Hf O O Hf O Hf O O O Hf O Hf Hf O O O O O O Hf Hf O O O Hf Hf O O Hf O Hf O O Hf O O O Hf O O O O Hf Hf O Hf O O O Hf O O O O Hf Hf O O Ti O O O Ti O Ga O O Ga Ga O Ti O O O Ti Ga O O", "tags": "1000100110000110010010110010011010101111100110011111001110000100111100112212111222122212111221121121212122212211121212112222122111122211211121211111111111111111111111", "positions_angstrom": [[6.255, 9.191, 9.97], [10.329, 9.98, 5.603], [3.38, 1.358, 6.306], [6.757, 5.049, 8.5], [0.909, 9.263, 10.006], [6.169, 8.656, 5.802], [4.841, 9.188, 7.985], [2.288, 8.831, 10.775], [5.66, 7.646, 12.376], [3.032, 5.545, 5.377], [8.821, 7.913, 5.679], [7.364, 7.682, 6.346], [7.902, 3.769, 6.531], [7.93, 7.663, 10.816], [3.101, 2.262, 10.526], [0.332, 0.782, 6.421], [10.494, 8.426, 7.711], [4.132, 2.132, 9.311], [10.331, 9.633, 8.8], [9.469, 2.91, 8.527], [6.53, 4.37, 13.25], [4.723, 3.605, 9.127], [5.284, 5.823, 10.381], [5.269, 0.999, 9.587], [10.488, 4.592, 6.823], [1.016, 7.548, 5.412], [10.219, 3.514, 9.9], [3.54, 8.05, 6.04], [9.413, 3.357, 6.966], [2.512, 3.685, 14.184], [6.42, 9.856, 19.885], [0.295, 0.471, 8.024], [8.1, 2.002, 12.573], [10.304, 8.426, 6.081], [1.976, 3.589, 12.65], [1.853, 0.997, 5.985], [2.712, 10.259, 13.408], [4.104, 5.498, 12.888], [1.925, 2.314, 11.625], [4.126, 3.399, 14.272], [8.567, 4.134, 16.322], [9.912, 2.078, 6.099], [6.963, 6.157, 6.042], [6.66, 3.494, 10.686], [0.805, 4.604, 9.295], [3.625, 4.202, 6.144], [1.872, 6.428, 7.543], [2.266, 9.063, 12.386], [7.621, 8.518, 9.435], [3.537, 9.705, 10.184], [5.889, 4.498, 9.714], [1.988, 10.073, 14.846], [3.558, 1.579, 7.913], [3.666, 2.724, 5.454], [0.557, 2.369, 10.736], [4.935, 9.924, 9.418], [2.804, 7.288, 10.706], [4.324, 0.111, 5.839], [2.386, 6.914, 6.059], [5.187, 4.408, 6.511], [7.48, 7.823, 7.945], [7.246, 8.025, 12.268], [4.714, 9.126, 6.383], [2.556, 3.998, 7.367], [8.135, 7.449, 13.477], [5.102, 4.693, 13.933], [0.613, 2.486, 16.312], [2.165, 1.074, 12.621], [6.7, 4.818, 6.888], [1.29, 4.928, 7.779], [9.225, 4.174, 11.0], [8.808, 9.639, 9.332], [6.415, 5.751, 23.558], [1.164, 8.505, 21.798], [8.682, 7.285, 15.373], [1.156, 5.777, 21.606], [9.693, 9.008, 16.064], [10.113, 1.191, 16.01], [6.347, 1.926, 19.938], [4.668, 8.507, 21.786], [4.667, 0.532, 21.601], [6.415, 0.501, 23.554], [8.151, 10.004, 17.878], [2.912, 5.752, 23.552], [9.917, 9.625, 22.095], [8.163, 1.788, 23.191], [2.862, 4.641, 19.987], [8.163, 7.036, 23.188], [1.068, 0.851, 19.474], [2.84, 1.911, 19.768], [0.076, 6.679, 15.399], [4.664, 1.789, 23.184], [4.663, 3.255, 21.795], [4.605, 0.694, 19.491], [7.544, 1.834, 17.814], [9.914, 8.189, 23.623], [1.759, 4.993, 17.701], [8.173, 0.809, 19.545], [6.412, 8.192, 23.61], [4.746, 6.076, 19.5], [4.664, 7.042, 23.179], [9.922, 10.199, 13.393], [6.412, 2.942, 23.619], [9.835, 7.207, 19.579], [1.16, 3.252, 21.795], [9.912, 5.748, 23.558], [8.17, 8.502, 21.797], [9.922, 8.708, 18.169], [9.91, 4.371, 22.088], [9.911, 2.94, 23.615], [2.946, 9.862, 19.914], [9.959, 4.751, 19.904], [6.474, 8.639, 18.216], [2.911, 4.373, 22.088], [1.189, 9.905, 18.013], [2.918, 8.191, 23.609], [2.878, 8.634, 18.163], [9.918, 0.499, 23.567], [8.278, 5.907, 19.422], [1.066, 7.403, 17.845], [2.912, 2.941, 23.615], [2.917, 9.624, 22.084], [8.17, 0.526, 21.61], [4.666, 5.776, 21.602], [9.862, 9.854, 19.913], [1.163, 1.788, 23.187], [2.919, 0.5, 23.552], [6.462, 4.666, 19.969], [4.682, 4.628, 18.102], [6.566, 7.173, 19.641], [2.999, 3.403, 18.386], [6.414, 4.373, 22.089], [8.161, 3.248, 21.795], [1.161, 7.038, 23.187], [9.858, 1.836, 19.462], [8.186, 7.389, 17.559], [8.162, 5.776, 21.606], [1.108, 5.976, 19.455], [2.967, 7.164, 19.544], [7.925, 2.804, 15.633], [1.16, 0.53, 21.606], [4.928, 7.293, 17.808], [6.421, 9.624, 22.084], [6.256, 3.292, 18.473], [4.304, 10.28, 13.691], [8.261, 5.382, 15.413], [4.319, 6.676, 11.583], [2.992, 7.567, 16.178], [2.239, 5.105, 14.918], [7.031, 9.635, 12.684], [1.6, 6.24, 16.182], [10.155, 3.784, 16.455], [8.319, 0.365, 13.202], [1.683, 2.62, 15.119], [5.314, 5.564, 15.266], [4.781, 7.11, 15.94], [0.219, 10.066, 14.982], [4.616, 2.143, 17.982], [8.192, 1.109, 16.28], [4.663, 9.789, 17.97], [7.273, 0.309, 14.936], [7.918, 4.486, 17.815], [7.77, 3.629, 12.064], [5.867, 9.676, 14.272], [6.107, 8.405, 15.611], [1.437, 2.196, 17.678]]}, "structure_after_r2SCAN": {"cell_angstrom": [10.5, 10.5, 29.0], "elements": "O O Si O O O O Si O O O Si O O O Si O Si Si O O O O O O O Si O Si Si O O O Si O O Si O Si O Si O O O O Si O O Si O Si O O O O Si O O Si O O Si Si O O Si Si O Si Si O O O O Hf O O O O O O O O O Hf Hf O Hf Hf O O Hf O Hf O O O Hf O Hf Hf O O O O O O Hf Hf O O O Hf Hf O O Hf O Hf O O Hf O O O Hf O O O O Hf Hf O Hf O O O Hf O O O O Hf Hf O O Ti O O O Ti O Ga O O Ga Ga O Ti O O O Ti Ga O O", "tags": "1000100110000110010010110010011010101111100110011111001110000100111100112212111222122212111221121121212122212211121212112222122111122211211121211111111111111111111111", "positions_angstrom": [[6.266, 9.2, 9.955], [10.329, 9.98, 5.603], [3.38, 1.358, 6.306], [6.757, 5.049, 8.5], [0.911, 9.273, 9.996], [6.169, 8.656, 5.802], [4.841, 9.188, 7.985], [2.282, 8.799, 10.736], [5.598, 7.641, 12.356], [3.032, 5.545, 5.377], [8.821, 7.913, 5.679], [7.364, 7.682, 6.346], [7.902, 3.769, 6.531], [7.884, 7.592, 10.746], [3.084, 2.233, 10.483], [0.332, 0.782, 6.421], [10.494, 8.426, 7.711], [4.141, 2.128, 9.3], [10.331, 9.633, 8.8], [9.469, 2.91, 8.527], [6.489, 4.338, 13.156], [4.723, 3.605, 9.127], [5.29, 5.819, 10.376], [5.273, 0.997, 9.588], [10.488, 4.592, 6.823], [1.016, 7.548, 5.412], [10.218, 3.516, 9.88], [3.54, 8.05, 6.04], [9.413, 3.357, 6.966], [2.487, 3.662, 14.061], [6.355, 9.886, 19.666], [0.295, 0.471, 8.024], [8.14, 1.986, 12.443], [10.304, 8.426, 6.081], [1.947, 3.564, 12.537], [1.853, 0.997, 5.985], [2.692, 10.234, 13.338], [4.046, 5.462, 12.801], [1.888, 2.27, 11.549], [4.098, 3.354, 14.161], [8.522, 4.11, 16.125], [9.912, 2.078, 6.099], [6.963, 6.157, 6.042], [6.691, 3.47, 10.629], [0.816, 4.597, 9.294], [3.625, 4.202, 6.144], [1.872, 6.428, 7.543], [2.291, 8.99, 12.355], [7.62, 8.514, 9.412], [3.551, 9.673, 10.186], [5.893, 4.493, 9.705], [1.955, 10.063, 14.768], [3.558, 1.579, 7.913], [3.666, 2.724, 5.454], [0.519, 2.328, 10.678], [4.94, 9.923, 9.415], [2.755, 7.248, 10.61], [4.324, 0.111, 5.839], [2.386, 6.914, 6.059], [5.187, 4.408, 6.511], [7.48, 7.823, 7.945], [7.183, 8.0, 12.169], [4.714, 9.126, 6.383], [2.556, 3.998, 7.367], [8.085, 7.446, 13.365], [5.064, 4.653, 13.825], [0.556, 2.466, 16.14], [2.101, 1.018, 12.533], [6.7, 4.818, 6.888], [1.29, 4.928, 7.779], [9.242, 4.204, 10.975], [8.811, 9.63, 9.343], [6.351, 5.782, 23.344], [1.101, 8.536, 21.583], [8.64, 7.26, 15.239], [1.093, 5.808, 21.392], [9.638, 8.993, 15.892], [10.064, 1.171, 15.842], [6.282, 1.962, 19.743], [4.605, 8.538, 21.571], [4.604, 0.563, 21.386], [6.352, 0.532, 23.339], [8.101, 9.994, 17.68], [2.849, 5.784, 23.338], [9.854, 9.656, 21.881], [8.099, 1.819, 22.976], [2.788, 4.658, 19.782], [8.1, 7.068, 22.973], [1.005, 0.87, 19.264], [2.782, 1.931, 19.578], [0.04, 6.674, 15.204], [4.601, 1.821, 22.97], [4.6, 3.287, 21.581], [4.542, 0.711, 19.274], [7.427, 1.808, 17.6], [9.851, 8.221, 23.408], [1.691, 4.995, 17.508], [8.104, 0.828, 19.334], [6.349, 8.223, 23.395], [4.688, 6.093, 19.296], [4.601, 7.073, 22.965], [9.903, 10.166, 13.23], [6.349, 2.973, 23.405], [9.776, 7.226, 19.391], [1.097, 3.284, 21.58], [9.848, 5.779, 23.344], [8.107, 8.533, 21.583], [9.875, 8.719, 17.989], [9.846, 4.403, 21.873], [9.848, 2.971, 23.401], [2.881, 9.883, 19.699], [9.894, 4.771, 19.686], [6.412, 8.649, 18.006], [2.848, 4.404, 21.873], [1.125, 9.912, 17.816], [2.854, 8.222, 23.394], [2.814, 8.648, 17.957], [9.854, 0.53, 23.352], [8.215, 5.926, 19.202], [1.007, 7.41, 17.646], [2.848, 2.972, 23.4], [2.854, 9.655, 21.87], [8.107, 0.557, 21.395], [4.602, 5.808, 21.388], [9.802, 9.884, 19.71], [1.099, 1.819, 22.972], [2.855, 0.531, 23.337], [6.407, 4.694, 19.752], [4.608, 4.639, 17.915], [6.507, 7.202, 19.44], [2.934, 3.412, 18.192], [6.351, 4.404, 21.875], [8.097, 3.28, 21.581], [1.098, 7.07, 22.972], [9.784, 1.85, 19.222], [8.14, 7.362, 17.385], [8.098, 5.807, 21.392], [1.045, 5.986, 19.246], [2.906, 7.183, 19.336], [7.898, 2.778, 15.43], [1.096, 0.561, 21.392], [4.86, 7.301, 17.622], [6.358, 9.656, 21.87], [6.184, 3.303, 18.271], [4.282, 10.307, 13.602], [8.239, 5.356, 15.209], [4.261, 6.673, 11.527], [2.945, 7.569, 15.974], [2.214, 5.082, 14.775], [6.992, 9.62, 12.528], [1.552, 6.247, 16.0], [10.106, 3.766, 16.282], [8.297, 0.329, 13.038], [1.642, 2.593, 14.967], [5.27, 5.529, 15.157], [4.726, 7.097, 15.765], [0.181, 10.047, 14.826], [4.548, 2.148, 17.778], [8.139, 1.087, 16.099], [4.599, 9.799, 17.763], [7.232, 0.287, 14.756], [7.858, 4.464, 17.604], [7.79, 3.626, 12.013], [5.837, 9.647, 14.124], [6.074, 8.387, 15.477], [1.376, 2.189, 17.505]]}, "run_times": ["melt and quench of 2 cells with the learned potential PET-MAD, 64 runs (166 atoms): 3,446 to 5,649 s each on 4 vCPUs (AMD EPYC).", "r²SCAN relaxation, 128 runs (166 atoms): 92 to 744 s each on 16 vCPUs (AMD EPYC, Intel Xeon).", "HSE06 single point, 4 runs (166 atoms): 446 to 1,304 s each on 16 vCPUs (AMD EPYC, Intel Xeon)."]}